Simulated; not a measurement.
{"step": "Al(iPr-amd)Cl* → AlCl* + iPr-amd*", "abbreviations": {"iPr-amd": "N,N'-diisopropylacetamidinate, C8H17N2"}, "face": "NiAl(100)", "about": "Part of a network of reactions for the thermal atomic layer deposition of NiAl on itself. The slab was cut from the crystal at rev-vdW-DF2's lattice (a = 2.881 Å), and is 8.6 Å thick, with its lowest 57% of atoms held and Al outermost. In rev-vdW-DF2 its surface energy is 26% above that of the lowest face that was tried, (110), at chemical potentials midway between those of the film's equilibria with its two neighbouring solids. In rev-vdW-DF2's tests of this slab with Cl, CO and an adatom, a finer k-mesh than the energies' moved an energy of adsorption by up to 0.02 eV (1.4%), a wider cell (where the site was the same) by 0.007 eV (0.4%), and more held layers by 0.03 eV (1.9%), where the percentages are of those energies' mean size.", "method": "Plane-wave PAW DFT in our DFT code. rev-vdW-DF2 made the structures and vibrations, from starts that learned potentials proposed, and r²SCAN+rVV10, optB88-vdW and RPBE are single points on those structures. optB88-vdW is close kin to rev-vdW-DF2, so their agreement shows little, and RPBE has no dispersion, so it binds large fragments too weakly. A star marks what is adsorbed. Each fragment is alone in its cell on a clean face, where a film that grows is crowded and rough. Energies are electronic, with no zero-point energy unless they say so. The slab is Al72Ni54, with its lowest 72 atoms held, in a cell of 1.49 nm² by 27.5 Å, with a dipole correction. Its k-mesh is 2×2 shifted for structures and 3×3 shifted for energies, which are extrapolated from a Gaussian smearing of 0.2 eV. Each energy had a search for lower electronic states. rev-vdW-DF2's also tested for a magnet, and the other methods have spin only where it found one. Wavenumbers are with the slab held still, so by the reduced mass the stretch of a bond to one of its atoms is too low, by up to about half where that atom is much the lighter. Reactants and products are each at their lowest found, and apart, from runs that aren't among those timed here. Atoms count as bonded within 1.22 times the sum of their covalent radii plus 0.1 Å, and hollows of different stacking aren't told apart.", "search": "The learned potential PET-MAD began 32 scans, and refined the lowest. Another learned potential climbed from 32 copies of the lowest tops. DFT tried 2 of the lowest paths, and a lower one may exist. Moves between sites and conformers are taken to be faster than the step. One calculator jumped between all these structures, which is the likely cause of any warning on its trajectory's energy.", "known_errors": ["Against 15 barriers of small molecules on Ru, Rh, Ir and NiAl, derived from measurements (three are those of functionals that match molecular beams, one of them RPBE), the mean absolute error was 0.41 eV (46% of the mean size) in rev-vdW-DF2, 0.50 (55%) in r²SCAN+rVV10, 0.35 (39%) in optB88-vdW and 0.16 (18%) in RPBE. On average rev-vdW-DF2 put the 7 from the gas 0.56 eV (77%) too low, the 5 splittings on the surface 0.29 eV (31%) too low and the 3 recombinations 0.28 eV (22%) too high. In rev-vdW-DF2, 29 differences between them of over 0.2 eV (0.87 on average) were 58% off, and 86% had the right sign. So rev-vdW-DF2 missed our pass mark (0.2 eV and 25%, with differences under 50% off and 85% right in sign). RPBE met it. Trends between faces are barely tested. No measured case had a halogen, a precursor or a large ligand, or was on Mo or a silicide.", "In all 26 whole reactions that were checked against tabulated enthalpies (of metal halides, carbonyls and RuO₄), all four methods put the way from the gaseous precursor to the film too far uphill, by a mean 1.6 to 1.9 eV a molecule (47% to 57% of the mean size). Their spread doesn't show this error, and how it's shared among the steps is unknown.", "A random 162 steps were searched again on PET-MAD alone, about three times as hard and from another seed. In rev-vdW-DF2 its top was over 0.1 eV lower (about 14% of a typical barrier) in 24, and that much higher in 11. Only 10 of the lower ones were converged saddles that lead to the products, and those were at most 0.5 eV lower.", "As a test of the program alone, VASP made r²SCAN+rVV10 single points on the same structures for 1099 steps of smaller fragments without spin. Its barriers differed from our DFT code's by a mean 0.004 eV (0.6% of their mean size), and by at most 0.03."], "outcome": "The top is a saddle that was converged on DFT's forces, with a negative curvature along its mode. DFT relaxations from its two sides gave the structures before and after it. Those could stop at 0.05 eV/Å, so either may be a shelf and no true minimum. It's the highest point of a path of several stages, not all of which DFT followed.", "top_above_the_reactants_eV": {"rev-vdW-DF2": 1.01, "r²SCAN+rVV10": 1.18, "optB88-vdW": 1.05, "RPBE": 0.92, "range": "0.26 eV, 25% of their mean size (0.17 eV without RPBE)"}, "reaction_energy_eV": {"rev-vdW-DF2": -0.3, "r²SCAN+rVV10": -0.25, "optB88-vdW": -0.25, "RPBE": -1.02, "range": "0.77 eV, 169% of their mean size (0.05 eV without RPBE)", "signs": "agree"}, "rates": {"about": "By transition-state theory, at kT/h over the highest in free energy of the top and the two sides, with no tunnelling, diffusion or count of equivalent paths. Where two fragments meet, a constant is per site, and is to be multiplied by both coverages. The adsorbate's atoms vibrate harmonically on a rigid slab, with imaginary modes and those under 50 cm⁻¹ raised to that, which understates the entropy of what is loosely bound.", "°C": [200, 300, 400], "forward": {"rev-vdW-DF2_zero_point_change_to_the_top_eV": -0.04, "rev-vdW-DF2_prefactor_over_the_top_at_300_°C_per_s": "1.6e+13", "log10_rate_constant_per_s": {"rev-vdW-DF2": [2.9, 4.7, 6.0], "r²SCAN+rVV10": [1.0, 3.2, 4.7], "optB88-vdW": [2.4, 4.3, 5.7], "RPBE": [3.8, 5.5, 6.6], "range": [2.8, 2.3, 1.9], "range_without_RPBE": [1.9, 1.5, 1.3]}}, "backward": {"rev-vdW-DF2_zero_point_change_to_the_top_eV": -0.07, "rev-vdW-DF2_prefactor_over_the_top_at_300_°C_per_s": "2.0e+11", "log10_rate_constant_per_s": {"rev-vdW-DF2": [-1.8, 0.5, 2.1], "r²SCAN+rVV10": [-3.1, -0.6, 1.2], "optB88-vdW": [-1.7, 0.6, 2.2], "RPBE": [-8.5, -5.1, -2.6], "range": [6.8, 5.7, 4.8], "range_without_RPBE": [1.4, 1.2, 1.0]}}}, "in_rev-vdW-DF2": {"apart": {"Al(iPr-amd)Cl*": "Al to 3 Al; C to 1 Al; N to 1 Al (×2)", "AlCl*": "Al to 4 Al", "iPr-amd*": "N to 1 Al (×2)"}, "along_the_path": {"before": {"eV_against_the_top_on_the_structures_mesh": -0.36, "parting_Al1–N7_Å": 2.05, "bonded": "Al to 4 Al; C to 1 Al; N to 1 Al; N to 2 Al"}, "top": {"eV_against_the_top_on_the_structures_mesh": 0.0, "parting_Al1–N7_Å": 3.09, "bonded": "Al to 2 Al; C to 1 Al; N to 1 Al; N to 2 Al"}, "after": {"eV_against_the_top_on_the_structures_mesh": -1.13, "parting_Al1–N7_Å": 5.17, "bonded": "Al to 4 Al; C to 1 Al; N to 1 Al; N to 2 Al"}}, "at_the_top": {"bonds_to_the_slab_Å": {"Al1–Al(s)": [2.56, 2.57], "C6–Al(s)": [2.15], "N7–Al(s)": [1.94], "N18–Al(s)": [1.98, 2.1]}, "own_bonds_Å": {"C2–C6": 1.54, "C6–N7": 1.49, "N7–C8": 1.49, "C8–C10": 1.54, "C8–C14": 1.53, "C6–N18": 1.53, "N18–C19": 1.52, "C19–C21": 1.53, "C19–C25": 1.53, "Al1–Cl29": 2.15}, "bader_charge_e": -2.71, "bader_charges_e": {"Al1": 0.41, "C2": 0.01, "C6": -0.03, "N7": -1.3, "C8": 0.34, "C10": 0.01, "C14": 0.01, "N18": -1.44, "C19": 0.3, "C21": -0.01, "C25": 0.01, "Cl29": -0.82}, "work_function_eV": {"clean": 4.24, "with_it": 4.09}, "largest_move_of_a_slab_atom_Å": 0.21, "wavenumbers_cm-1": "68i 47 51 71 87 95 118 121 128 148 161 174 188 203 212 220 227 258 266 275 299 327 388 403 406 423 461 488 494 569 577 656 725 767 824 839 889 894 903 919 923 945 1008 1037 1071 1089 1092 1107 1110 1147 1152 1282 1287 1306 1338 1340 1342 1359 1362 1366 1393 1405 1416 1418 1427 1431 1438 1441 1459 1470 2791 2871 2876 2900 2909 2943 2956 2958 2962 2967 2979 2990 3004 3010 3026 3027 3083", "structure_Å": "Al1 0.00 0.00 2.08; C2 4.21 3.28 2.77; H3 4.59 4.22 2.35; H4 5.08 2.63 2.95; H5 3.77 3.52 3.75; C6 3.26 2.63 1.74; N7 2.84 1.22 1.95; C8 3.57 0.47 3.01; H9 4.66 0.61 2.84; C10 3.23 0.90 4.44; H11 3.75 0.24 5.15; H12 2.15 0.80 4.62; H13 3.53 1.92 4.68; C14 3.32 -1.04 2.95; H15 2.28 -1.29 3.22; H16 3.50 -1.47 1.95; H17 3.99 -1.55 3.65; N18 2.02 3.50 1.51; C19 1.40 3.93 2.83; H20 1.79 3.21 3.58; C21 -0.12 3.82 2.90; H22 -0.61 4.62 2.32; H23 -0.49 2.84 2.54; H24 -0.45 3.93 3.95; C25 1.81 5.35 3.24; H26 1.51 5.55 4.28; H27 2.89 5.53 3.15; H28 1.30 6.09 2.60; Cl29 -0.34 -0.02 4.21; Al(s) -1.42 0.78 0.09; Al(s) 0.66 -1.43 0.06; Al(s) 4.52 2.68 0.00; Al(s) 2.62 0.59 0.13; Al(s) 0.73 2.72 0.05; Al(s) 2.56 4.69 0.02"}}, "notes": ["Whatever has over nine atoms other than H is in a wider cell than the rest. Each energy is taken against its own cell's clean slab."], "run_times": ["a search for a fragment's poses with the learned potential PET-MAD (155 atoms): 1,259 s on 16 vCPUs (AMD EPYC).", "a search for a step's saddles with the learned potential PET-MAD (155 atoms): 3,618 s on 16 vCPUs (Intel Xeon).", "rev-vdW-DF2 search for a saddle and its ends in our DFT code, with the learned potential PET-MAD choosing the steps, 2 runs (155 atoms): 182 to 1,975 s each on 16 vCPUs (AMD EPYC).", "rev-vdW-DF2 relaxation of a slab in our DFT code (126 atoms): 69 s on 16 vCPUs (Intel Xeon).", "rev-vdW-DF2 single point on a slab in our DFT code, with a search for lower electronic states, 3 runs (126 to 155 atoms): 41 to 2,103 s each on 16 vCPUs (AMD EPYC, Intel Xeon).", "r²SCAN+rVV10 single point on a slab in our DFT code, with a search for lower electronic states, 2 runs (126 to 155 atoms): 311 to 535 s each on 16 vCPUs (Intel Xeon).", "optB88-vdW single point on a slab in our DFT code, with a search for lower electronic states, 2 runs (126 to 155 atoms): 76 to 259 s each on 16 vCPUs (AMD EPYC, Intel Xeon).", "RPBE single point on a slab in our DFT code, with a search for lower electronic states, 2 runs (126 to 155 atoms): 90 to 196 s each on 16 vCPUs (AMD EPYC, Intel Xeon).", "searches for saddles and their ends with a learned potential, and not DFT (155 atoms): 28 s on one shared H100.", "rev-vdW-DF2 force constants of an adsorbate by finite differences in our DFT code, 5 runs (155 atoms): 862 to 1,480 s each on 16 vCPUs (AMD EPYC, Intel Xeon)."]}